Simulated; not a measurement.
{"formula": "Ca3Cu2Ga9", "space_group": "Immm", "property": "Bader charges", "method": {"name": "r²SCAN, with Bader's analysis of the density", "program": "our DFT code", "known_error": "In our tests on over 100 crystals, our DFT code's and VASP's mean charges of an element differed by 0.01 e in the median, and by about 0.3 e at most, in perchlorates, where our DFT code's match a calculation with all the electrons."}, "notes": ["Sites are numbered by element in the order of the structure's list, and are given only where an element's atoms differ by 0.05 e or more.", "A Bader charge is not an oxidation state: in a salt it's usually smaller, and in an alloy it also counts how the atoms share the space.", "Our own script averages the atoms' charges, and gives any maximum of the density on a bond between two like atoms of a non-metal or metalloid to those atoms.", "Electrons between the atoms, as in an electride, count as an atom's unless the density has a maximum there."], "values": {"mean_charges_e": {"Ca": 1.34, "Cu": -0.27, "Ga": -0.39}, "charges_of_unlike_sites_e": {"Ga1": -0.29, "Ga2": -0.33, "Ga3": -0.46}, "mean_basin_volumes_Å3": {"Ca": 13.5, "Cu": 16.2, "Ga": 20.1}}, "structure": {"cell": {"a": 4.262, "b": 9.542, "c": 12.479}, "sites": [["Ca", "2a", 0, 0, 0], ["Ca", "4i", 0, 0, 0.3037], ["Cu", "4h", 0, 0.1935, 0.5], ["Ga", "2d", 0.5, 0, 0.5], ["Ga", "8l", 0, 0.282, 0.1382], ["Ga", "8l", 0, 0.3651, 0.3446]], "relaxed_in": "r²SCAN", "starting_structure": "a calculated one from the Alexandria database"}, "ground_state": {"method": "r²SCAN", "program": "our DFT code", "energy_above_hull_meV_per_atom": 19, "magnetic_order": "none"}, "run_times": {"this_property": ["Our DFT code, r²SCAN single point with Bader charges (14 atoms, 400 k-points): 19 s on 16 vCPUs (AMD EPYC)."]}}